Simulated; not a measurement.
{"material": "amorphous Al₀.₈Ta₀.₂O₁.₄₆N₀.₁₆ on GaN", "family": "amorphous insulators on GaN and silicon carbide", "design": {"channel": "GaN", "host": "Al", "guest": "Ta", "share": 0.2, "nitrogen": 0.1}, "what": "one cell of amorphous Al₀.₈Ta₀.₂O₁.₄₆N₀.₁₆", "formula": "Al36Ta9N7O66", "method": "Quenched from the melt with the learned potential PET-MAD, which also gave the vibrations, and relaxed with its cell in r²SCAN (our DFT code). The gap with vibrations is from one snapshot, so its difference from the gap at rest is noisy. A gap is at Γ. It passes over one filled level for every 20 anions, and up to as many empty ones that are spread over fewer than ten atoms. The optical permittivity is from r²SCAN in VASP.", "check_against_measurements": {"summary": "Barriers for holes were compared with 18 photoemission values from three groups, mostly of simple oxides on GaN. A change of insulator within one group's values was 0.63 eV off, against 1.03 eV for predicting no change, but among the metal oxides alone it was hardly better than predicting no change. Barriers for electrons failed the same check (1.6 eV off, no better than no change), and oxynitrides, the interface's own dipole and the other properties are unchecked.", "properties": {"barrier for holes": {"bar": "missed, with an error in a change of 0.63 eV, where 0.5 was allowed and predicting no change gives 1.03", "least_change_taken_as_resolved": "0.65 eV"}}, "failed": {"barrier for electrons": "an error in a change of 1.63 eV, against a bar of 0.50 and 1.60 for predicting no change"}}, "known_limit": "Against 12 measured cases on GaN and SiC, ten of this method's conduction edges were within about 0.8 eV, as often high as low. MgO's was about 3 eV too low, and that of an oxide of Al and Ti 1.5 eV too high. So a change in the barrier for electrons between insulators was no better than predicting none.", "caveats": ["By our own rule, a cell is partly crystallised if its cations' strongest Bragg peak is over half a perfect crystal's. Glassy ones have 0.15 to 0.4 of it, and some lie between.", "The hybrid's gaps of these glasses can miss those of real films by about 2 eV either way. Silica's is 9.9 eV against a measured 8.9 (Afanas'ev and Stesmans, 2000), and MgO's barriers on GaN are 2.3 eV for holes and 0.1 for electrons, against a measured 1.2 and 2.8 (Supardan and colleagues, 2019)."], "quench_ps": 13.8, "partly_crystallised": false, "gap_ev": {"r2scan": 4.209, "hse06": 5.22, "dielectric_dependent_pbe0": 6.55, "dielectric_dependent_pbe0_with_vibrations": 6.121}, "cations": {"Al": {"anions_around": 4.444, "median_bond_angstrom": 1.817}, "Ta": {"anions_around": 5.444, "median_bond_angstrom": 1.967}}, "largest_force_left_ev_angstrom": 0.039, "structure_from_learned_potential": {"lattice_angstrom": [[11.271, 0.0, 0.0], [0.0, 11.271, 0.0], [0.0, 0.0, 11.271]], "sites_fractional": [["Al", 0.1409, 0.5069, 0.2207], ["O", 0.004, 0.1502, 0.788], ["Al", 0.427, 0.596, 0.097], ["O", 0.109, 0.0282, 0.1291], ["O", 0.6096, 0.2585, 0.1533], ["O", 0.905, 0.2043, 0.056], ["O", 0.5158, 0.4864, 0.1857], ["Al", 0.1049, 0.4057, 0.9841], ["O", 0.5553, 0.924, 0.2998], ["Al", 0.6467, 0.2074, 0.2919], ["N", 0.7468, 0.9303, 0.4354], ["O", 0.0334, 0.2888, 0.4952], ["O", 0.5529, 0.6863, 0.7694], ["N", 0.8815, 0.6921, 0.053], ["Al", 0.5567, 0.787, 0.9036], ["O", 0.8013, 0.2135, 0.5632], ["O", 0.981, 0.6378, 0.7948], ["O", 0.2647, 0.0598, 0.7337], ["O", 0.7684, 0.247, 0.8261], ["O", 0.2524, 0.786, 0.9466], ["O", 0.116, 0.2095, 0.2721], ["O", 0.543, 0.1398, 0.3836], ["O", 0.8851, 0.7346, 0.3502], ["O", 0.5529, 0.6566, 0.9968], ["O", 0.5923, 0.4175, 0.8744], ["Al", 0.9956, 0.4782, 0.7933], ["Ta", 0.4765, 0.2658, 0.8271], ["O", 0.9472, 0.3938, 0.9284], ["Al", 0.0292, 0.9198, 0.2017], ["Al", 0.1783, 0.5833, 0.501], ["Ta", 0.2854, 0.7858, 0.7509], ["O", 0.3342, 0.3133, 0.7704], ["Al", 0.5041, 0.4497, 0.3476], ["O", 0.293, 0.1864, 0.4859], ["O", 0.8803, 0.9474, 0.1826], ["O", 0.1055, 0.9715, 0.9027], ["Al", 0.784, 0.4271, 0.3392], ["Al", 0.892, 0.1796, 0.8947], ["O", 0.849, 0.4535, 0.4757], ["O", 0.4882, 0.1049, 0.866], ["O", 0.7114, 0.8247, 0.8784], ["Al", 0.7363, 0.9339, 0.275], ["Al", 0.2472, 0.6283, 0.9351], ["O", 0.7601, 0.5682, 0.8543], ["Al", 0.8269, 0.7985, 0.4837], ["O", 0.051, 0.636, 0.2386], ["N", 0.373, 0.5325, 0.9557], ["O", 0.6311, 0.0617, 0.58], ["Al", 0.5023, 0.5569, 0.8559], ["O", 0.3601, 0.741, 0.6091], ["Al", 0.349, 0.6522, 0.3158], ["O", 0.4552, 0.5854, 0.4173], ["O", 0.0726, 0.8822, 0.3461], ["Al", 0.2813, 0.4659, 0.7484], ["Al", 0.0534, 0.7221, 0.3729], ["Al", 0.9868, 0.7556, 0.665], ["Al", 0.5457, 0.8289, 0.1742], ["Al", 0.2845, 0.0619, 0.5754], ["Al", 0.0362, 0.6775, 0.0891], ["N", 0.2425, 0.6321, 0.7746], ["O", 0.3049, 0.021, 0.0328], ["Al", 0.1883, 0.9118, 0.0187], ["Al", 0.9844, 0.2243, 0.3548], ["Al", 0.8924, 0.357, 0.1054], ["O", 0.8354, 0.6956, 0.6033], ["O", 0.1281, 0.8437, 0.7037], ["O", 0.225, 0.6956, 0.3968], ["O", 0.8235, 0.0381, 0.9452], ["O", 0.7975, 0.0389, 0.7023], ["O", 0.9341, 0.0866, 0.4176], ["O", 0.131, 0.0311, 0.5625], ["N", 0.1516, 0.4666, 0.3739], ["O", 0.9446, 0.8822, 0.5563], ["O", 0.4345, 0.7237, 0.2018], ["O", 0.3859, 0.3551, 0.3853], ["O", 0.1913, 0.2793, 0.0313], ["O", 0.4298, 0.8674, 0.8351], ["O", 0.14, 0.4296, 0.8287], ["Al", 0.4312, 0.9859, 0.9453], ["O", 0.868, 0.3053, 0.2743], ["Ta", 0.8433, 0.7022, 0.8897], ["Ta", 0.1052, 0.0211, 0.751], ["Ta", 0.5784, 0.3847, 0.0612], ["O", 0.4361, 0.5171, 0.7047], ["O", 0.4557, 0.2964, 0.9985], ["Ta", 0.2148, 0.1604, 0.1414], ["Ta", 0.5581, 0.9537, 0.4735], ["O", 0.3507, 0.1646, 0.2313], ["O", 0.9137, 0.8413, 0.7929], ["O", 0.0383, 0.4153, 0.1365], ["O", 0.1252, 0.573, 0.0158], ["O", 0.7277, 0.0874, 0.2227], ["O", 0.2921, 0.5583, 0.1983], ["O", 0.0972, 0.8171, 0.1076], ["O", 0.5754, 0.2612, 0.6947], ["O", 0.699, 0.7935, 0.2009], ["Al", 0.0304, 0.9735, 0.4648], ["Al", 0.7035, 0.1766, 0.6884], ["O", 0.5309, 0.8962, 0.0324], ["O", 0.7519, 0.3944, 0.0298], ["Ta", 0.2073, 0.3501, 0.4729], ["N", 0.8712, 0.4318, 0.7007], ["Al", 0.8001, 0.0521, 0.5334], ["O", 0.3976, 0.9765, 0.5179], ["Al", 0.7984, 0.5432, 0.5993], ["Al", 0.8117, 0.6825, 0.2087], ["Al", 0.9003, 0.3351, 0.5724], ["Al", 0.4023, 0.1996, 0.3729], ["N", 0.2223, 0.458, 0.5952], ["O", 0.5713, 0.7967, 0.538], ["O", 0.6458, 0.5535, 0.5724], ["O", 0.6401, 0.3624, 0.357], ["Al", 0.8297, 0.0728, 0.1005], ["Ta", 0.5105, 0.6448, 0.605], ["O", 0.0537, 0.6727, 0.5314], ["Al", 0.8007, 0.9436, 0.8226], ["Al", 0.7693, 0.4068, 0.8589], ["O", 0.7809, 0.5358, 0.2352]]}, "structure_after_r2scan": {"lattice_angstrom": [[11.404, 0.041, 0.118], [0.041, 11.417, -0.029], [0.118, -0.029, 10.958]], "sites_fractional": [["Al", 0.145, 0.511, 0.212], ["O", 0.0028, 0.1438, 0.7856], ["Al", 0.4323, 0.6005, 0.1003], ["O", 0.1183, 0.0203, 0.1376], ["O", 0.6038, 0.2561, 0.1547], ["O", 0.9055, 0.2025, 0.0511], ["O", 0.5171, 0.4881, 0.1887], ["Al", 0.1061, 0.4001, 0.9841], ["O", 0.5605, 0.9296, 0.3004], ["Al", 0.6453, 0.2092, 0.2961], ["N", 0.7484, 0.9338, 0.4394], ["O", 0.0305, 0.2896, 0.4958], ["O", 0.5523, 0.6853, 0.7686], ["N", 0.8797, 0.6888, 0.0543], ["Al", 0.5556, 0.7882, 0.9007], ["O", 0.7984, 0.2159, 0.5586], ["O", 0.9805, 0.6376, 0.7967], ["O", 0.2592, 0.0572, 0.7351], ["O", 0.7671, 0.2479, 0.8238], ["O", 0.2612, 0.7829, 0.9525], ["O", 0.1165, 0.2068, 0.2709], ["O", 0.5415, 0.1423, 0.3891], ["O", 0.8818, 0.735, 0.3521], ["O", 0.5522, 0.663, 0.0003], ["O", 0.5945, 0.4193, 0.8731], ["Al", 0.9949, 0.4796, 0.7956], ["Ta", 0.4752, 0.2685, 0.824], ["O", 0.9491, 0.3979, 0.9334], ["Al", 0.0247, 0.9167, 0.1976], ["Al", 0.173, 0.5781, 0.498], ["Ta", 0.2855, 0.7833, 0.7531], ["O", 0.3351, 0.3163, 0.7677], ["Al", 0.5049, 0.4484, 0.352], ["O", 0.2901, 0.1864, 0.4856], ["O", 0.879, 0.95, 0.1803], ["O", 0.1078, 0.9661, 0.9053], ["Al", 0.7818, 0.427, 0.3392], ["Al", 0.8856, 0.173, 0.8884], ["O", 0.8493, 0.4548, 0.4757], ["O", 0.4888, 0.1082, 0.8596], ["O", 0.7097, 0.8247, 0.8732], ["Al", 0.7345, 0.9362, 0.2748], ["Al", 0.2535, 0.6264, 0.9419], ["O", 0.7584, 0.5689, 0.8564], ["Al", 0.8246, 0.8019, 0.4892], ["O", 0.0507, 0.6346, 0.2394], ["N", 0.3791, 0.5329, 0.958], ["O", 0.627, 0.0623, 0.59], ["Al", 0.5049, 0.5573, 0.8538], ["O", 0.3632, 0.7414, 0.6075], ["Al", 0.3482, 0.6553, 0.3205], ["O", 0.4536, 0.5842, 0.4212], ["O", 0.0695, 0.8762, 0.3429], ["Al", 0.2826, 0.4672, 0.7464], ["Al", 0.0482, 0.7209, 0.3745], ["Al", 0.9883, 0.7543, 0.6664], ["Al", 0.548, 0.8303, 0.1747], ["Al", 0.2825, 0.0609, 0.5732], ["Al", 0.0331, 0.6753, 0.087], ["N", 0.2449, 0.6312, 0.7768], ["O", 0.3057, 0.0198, 0.0276], ["Al", 0.1921, 0.9092, 0.0219], ["Al", 0.9844, 0.2239, 0.3533], ["Al", 0.8967, 0.3555, 0.0998], ["O", 0.8334, 0.6986, 0.6113], ["O", 0.1299, 0.8377, 0.7027], ["O", 0.2213, 0.6942, 0.401], ["O", 0.8164, 0.0382, 0.9448], ["O", 0.801, 0.0409, 0.7003], ["O", 0.937, 0.0854, 0.4184], ["O", 0.1334, 0.0254, 0.5577], ["N", 0.1553, 0.4634, 0.3678], ["O", 0.9481, 0.8781, 0.5568], ["O", 0.4388, 0.7276, 0.2102], ["O", 0.3875, 0.3545, 0.385], ["O", 0.1919, 0.2745, 0.0263], ["O", 0.4315, 0.8695, 0.8296], ["O", 0.1393, 0.4315, 0.8267], ["Al", 0.4339, 0.9881, 0.9397], ["O", 0.8685, 0.3062, 0.2733], ["Ta", 0.8396, 0.7023, 0.8893], ["Ta", 0.1023, 0.0146, 0.7499], ["Ta", 0.5797, 0.3841, 0.0632], ["O", 0.4379, 0.5184, 0.7005], ["O", 0.456, 0.3007, 0.9984], ["Ta", 0.2183, 0.1562, 0.1376], ["Ta", 0.5591, 0.9568, 0.4794], ["O", 0.3504, 0.1642, 0.2295], ["O", 0.9159, 0.8426, 0.7962], ["O", 0.0403, 0.4115, 0.1389], ["O", 0.1312, 0.5691, 0.0238], ["O", 0.7297, 0.0915, 0.2283], ["O", 0.2958, 0.5665, 0.1981], ["O", 0.0889, 0.8146, 0.0983], ["O", 0.5771, 0.2695, 0.6892], ["O", 0.6996, 0.7959, 0.2005], ["Al", 0.0307, 0.9706, 0.4626], ["Al", 0.6994, 0.1781, 0.6866], ["O", 0.5307, 0.8994, 0.0307], ["O", 0.7517, 0.3911, 0.0308], ["Ta", 0.205, 0.3484, 0.4698], ["N", 0.87, 0.4335, 0.7042], ["Al", 0.8048, 0.0563, 0.5302], ["O", 0.3977, 0.9773, 0.5179], ["Al", 0.7988, 0.5471, 0.601], ["Al", 0.8069, 0.6824, 0.2128], ["Al", 0.8966, 0.3364, 0.5722], ["Al", 0.4028, 0.2008, 0.3729], ["N", 0.2204, 0.4572, 0.5932], ["O", 0.5718, 0.7984, 0.5375], ["O", 0.6495, 0.5584, 0.5668], ["O", 0.6401, 0.3623, 0.3606], ["Al", 0.8295, 0.0761, 0.102], ["Ta", 0.5109, 0.6448, 0.5987], ["O", 0.0475, 0.6648, 0.5329], ["Al", 0.7998, 0.942, 0.8204], ["Al", 0.7682, 0.4079, 0.8566], ["O", 0.7721, 0.5395, 0.24]]}, "run_times": ["r²SCAN and HSE06 on the channel's crystal in our DFT code (4 atoms): 11 s on 16 vCPUs (Intel Xeon).", "melt, quench and vibrations of the glass with PET-MAD, 6 runs (118 atoms): 2,438 to 2,693 s each on 4 vCPUs (AMD EPYC).", "r²SCAN relaxation of the glass in our DFT code, 6 runs (118 atoms): 90 to 582 s each on 16 vCPUs (AMD EPYC, Intel Xeon).", "levels of the glass in our DFT code, once with HSE06 and twice with dielectric-dependent PBE0, 6 runs (118 atoms): 166 to 440 s each on 16 vCPUs (AMD EPYC, Intel Xeon).", "melt and quench of the insulator on the channel with PET-MAD, 10 runs (297 atoms): 1,401 to 1,637 s each on 16 vCPUs (AMD EPYC).", "r²SCAN relaxation of the stack in our DFT code, 10 runs (387 atoms): 356 to 1,116 s each on 16 vCPUs (AMD EPYC, Intel Xeon)."]}